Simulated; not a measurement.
{"material": "Boron phosphide on WS₂, parallel", "series": ["One layer on WS₂, parallel, on a common lattice: the upper layer changes", "Boron phosphide on one layer, parallel, on a common lattice: the lower layer changes"], "method": "Plane-wave PAW DFT in VASP, with static nuclei and a dipole correction, for a free-standing stack. It's relaxed in r²SCAN+rVV10 at 380 eV and 12×12 k-points, and again in each of rev-vdW-DF2, optB86b-vdW and LDA, on that method's own lattice. The layers are strained to one lattice, at which their tensions cancel, so there is no moiré. HSE06-D3(BJ) gives single points on the r²SCAN+rVV10 structures, at 350 eV and 9×9 k-points. The RPA is a single point on PBEsol's orbitals at the r²SCAN+rVV10 structures, at 350 eV and 6×6 k-points in a cell 18 Å high, extrapolated from a response of up to 150 eV, without its long-wave term. Levels are generalised Kohn–Sham ones, on the mesh and the lines of symmetry, or for HSE06 on its mesh and at the main method's edges and valleys. Spin–orbit coupling is left out unless it's named, and starts with spin were tried in r²SCAN+rVV10. Each layer's type of structure is assumed, and it may never have been made in that form. The whole upper layer is shifted along the cell's long diagonal, and at each shift only its mean place in the plane is held. Each stacking keeps its symmetry, which in the hollows is threefold. Barriers and stresses are read from a Fourier series through those energies and slopes. Real bilayers switch by moving their walls, so the barrier gives no coercive field. The FFT grids are set by hand, so that compared runs share them, and VASP warns wherever one is under its accurate size.", "definitions": "In the eclipsed stacking the facing anions lie over each other, and the hollow ones are a third and two thirds of the cell's long diagonal from it. A stacking's letters are its planes' sites from the bottom, with capitals for the anions and a space between layers. Two layers are parallel if the sites run the same way from the first plane of each to its second. The binding energy is against the layers alone on the same lattice, per area of one interface, and a spacing is between the facing planes of atoms. The potential's step is the electrostatic potential in the vacuum above less that below, and so is positive where the dipole points up. An electron's vacuum level is that much higher below than above. The polarisation is the dipole per area, which is ε₀ times the step. The moved electrons are those that cross the middle of a gap as the layers are put together.", "known_errors": ["Against measurements, r²SCAN+rVV10's mean absolute error, as a share of their mean, is 16% for the steps of BN's and four dichalcogenides' parallel stacks of 2 to 6 layers (chiefly Wang et al., arXiv:2108.07659, and Cao et al., arXiv:2407.20303; 14 values, mostly too low; 18% in changes between like cases, with 13 of 16 the right way; mark met); 2.8% for a BN bilayer's steps up to 1.7 GPa (arXiv:2609.30491; 5 values, mostly too high; 13% in changes between like cases, with 10 of 10 the right way; mark met); 6% for the splittings at K between the layers of WSe₂ (2 values; 36% in changes between like cases, with 1 of 1 the right way; mark met); 7% for bilayers' shear modes (10 values, mostly too low; 29% in changes between like cases, with 4 of 4 the right way; mark met); 6% for their breathing modes (7 values, mostly too low; 48% in changes between like cases, with 5 of 5 the right way; mark met); 51% for a shear wall's width in WS₂ (Weston et al., arXiv:1911.12664, who don't define it; 1 value, too high; mark missed); 0.3% for hexagonal layers' lattice constants, against their bulk crystals' (11 values, mostly too high; 2.2% in changes between like cases, with 53 of 53 the right way; mark met); 1.6% for the distances between layers' middles, against their bulk crystals' (13 values, mostly too high; 3.4% in changes between like cases, with 67 of 67 the right way; mark met). The marks are our own, and were set beforehand.", "Barriers and binding energies weren't checked against measurements. In an early sample of these bilayers, the bridge's energy differs from the RPA's by 6% (40 cases, and 30% at worst) in r²SCAN+rVV10, and by 77% (40 cases, mostly above, and 124% at worst) in HSE06-D3(BJ). Neither the RPA nor HSE06-D3(BJ) has its own spacings, on which that energy depends steeply.", "The LDA has no long-range dispersion. Its binding energies in an early sample of bilayers differ from r²SCAN+rVV10's by 34% (144 cases, mostly below, and 50% at worst).", "In an early sample, Quantum ESPRESSO differs from VASP by 7% (47 cases, mostly below, and at worst −9.9 against +1.9 mV) in the step, and 11% (56 cases, mostly below, and 18% at worst) in the bridge's energy. Each such percentage is the sum of the differences' sizes over the sum of the values'. A later case can differ by more than the sample's worst.", "A Janus layer's own step differs between the codes through Quantum ESPRESSO's potentials, which were made for PBE. In one MoSSe layer its step is 11% under VASP's with PseudoDojo's and 5% over with SG15's, while harder potentials move VASP's by under 2%.", "Band edges and gaps weren't checked against measurements. These methods' gaps, HSE06's included, are usually under a free layer's quasiparticle gap."], "layers_from_the_bottom": [{"layer": "WS₂", "structure": "trigonal prismatic (H)", "r²SCAN+rVV10": {"own_lattice_constant_A": 3.173, "strain_percent": 0.4, "size_of_its_own_step_V": 0.0}}, {"layer": "boron phosphide", "structure": "a flat honeycomb", "r²SCAN+rVV10": {"own_lattice_constant_A": 3.199, "strain_percent": -0.4, "size_of_its_own_step_V": 0.0}}], "symmetry": "The two hollow stackings aren't related by symmetry, so they can differ in energy, and their dipoles needn't be opposite.", "lattice_constant_A": {"r²SCAN+rVV10": 3.186, "rev-vdW-DF2": 3.19, "optB86b-vdW": 3.19, "LDA": 3.156}, "binding_energy_in_the_lower_hollow_meV_per_A2": {"r²SCAN+rVV10": 20.07, "LDA": 13.23}, "stackings": {"first hollow": {"sites": "AbA Bc", "spacing_A": {"r²SCAN+rVV10": 3.384, "rev-vdW-DF2": 3.285, "optB86b-vdW": 3.29, "LDA": 3.196}, "potential's_step_mV": {"r²SCAN+rVV10": 142.0, "rev-vdW-DF2": 185.8, "optB86b-vdW": 175.8, "LDA": 193.6, "HSE06-D3(BJ)": 132.6}, "upward_force_left_on_the_upper_layer_eV_per_A_per_cell": {"HSE06-D3(BJ)": -0.096}, "electrons_moved_up_1e12_per_cm2": {"r²SCAN+rVV10": [-6.45]}, "shear_mode_of_rigid_layers_per_cm": {"r²SCAN+rVV10": 27.9, "rev-vdW-DF2": 29.4, "optB86b-vdW": 29.3, "LDA": 30.8}, "breathing_mode_of_rigid_layers_per_cm": {"r²SCAN+rVV10": 55.0, "rev-vdW-DF2": 57.7, "optB86b-vdW": 57.4, "LDA": 57.3}, "gap_eV": {"r²SCAN+rVV10": 1.029, "rev-vdW-DF2": 0.855, "rev-vdW-DF2 with spin–orbit coupling": 0.85, "optB86b-vdW": 0.863, "LDA": 0.728, "HSE06": 1.265}, "valence_and_conduction_edges_against_the_vacuum_above_eV": {"r²SCAN+rVV10": [-5.318, -4.29], "rev-vdW-DF2": [-5.311, -4.456], "rev-vdW-DF2 with spin–orbit coupling": [-5.31, -4.46], "optB86b-vdW": [-5.284, -4.421], "LDA": [-5.319, -4.592], "HSE06": [-5.436, -4.171]}, "their_places": {"r²SCAN+rVV10": ["K, with 2% and 98% on the layers from the bottom", "K, with 6% and 94% on the layers from the bottom"], "rev-vdW-DF2 with spin–orbit coupling": ["K, with 2% and 98% on the layers from the bottom", "K, with 13% and 87% on the layers from the bottom"], "HSE06": ["K, with 1% and 99% on the layers from the bottom", "K, with 5% and 95% on the layers from the bottom"]}}, "second hollow": {"sites": "AbA Ca", "energy_over_the_first_hollow_meV_per_cell": {"r²SCAN+rVV10": 36.03, "rev-vdW-DF2": 41.08, "optB86b-vdW": 40.35, "LDA": 45.31, "HSE06-D3(BJ)": 52.92, "RPA@PBEsol": 32.84}, "spacing_A": {"r²SCAN+rVV10": 3.642, "rev-vdW-DF2": 3.554, "optB86b-vdW": 3.558, "LDA": 3.535}, "potential's_step_mV": {"r²SCAN+rVV10": 120.0, "rev-vdW-DF2": 167.1, "optB86b-vdW": 155.1, "LDA": 171.3, "HSE06-D3(BJ)": 100.7}, "upward_force_left_on_the_upper_layer_eV_per_A_per_cell": {"HSE06-D3(BJ)": -0.083}, "electrons_moved_up_1e12_per_cm2": {"r²SCAN+rVV10": [-5.1]}, "breathing_mode_of_rigid_layers_per_cm": {"r²SCAN+rVV10": 48.7, "rev-vdW-DF2": 51.5, "optB86b-vdW": 51.3, "LDA": 46.0}, "gap_eV": {"r²SCAN+rVV10": 1.108, "rev-vdW-DF2": 0.931, "rev-vdW-DF2 with spin–orbit coupling": 0.909, "optB86b-vdW": 0.935, "LDA": 0.807, "HSE06": 1.342}, "valence_and_conduction_edges_against_the_vacuum_above_eV": {"r²SCAN+rVV10": [-5.304, -4.196], "rev-vdW-DF2": [-5.289, -4.358], "rev-vdW-DF2 with spin–orbit coupling": [-5.269, -4.36], "optB86b-vdW": [-5.264, -4.328], "LDA": [-5.286, -4.478], "HSE06": [-5.43, -4.088]}, "their_places": {"r²SCAN+rVV10": ["K, with 7% and 93% on the layers from the bottom", "K, with 4% and 96% on the layers from the bottom"], "rev-vdW-DF2 with spin–orbit coupling": ["K, with 21% and 79% on the layers from the bottom", "K, with 6% and 94% on the layers from the bottom"], "HSE06": ["K, with 6% and 94% on the layers from the bottom", "K, with 4% and 96% on the layers from the bottom"]}}, "bridge": {"sites": "midway between the hollows", "energy_over_the_first_hollow_meV_per_cell": {"r²SCAN+rVV10": 24.42, "LDA": 30.27, "HSE06-D3(BJ)": 35.61, "RPA@PBEsol": 22.67}, "spacing_A": {"r²SCAN+rVV10": 3.548, "LDA": 3.406}, "potential's_step_mV": {"r²SCAN+rVV10": 122.4, "LDA": 170.9, "HSE06-D3(BJ)": 107.8}, "upward_force_left_on_the_upper_layer_eV_per_A_per_cell": {"HSE06-D3(BJ)": -0.085}}, "eclipsed": {"sites": "AbA Ab", "energy_over_the_first_hollow_meV_per_cell": {"r²SCAN+rVV10": 44.9, "rev-vdW-DF2": 44.95, "optB86b-vdW": 44.77, "LDA": 41.53, "HSE06-D3(BJ)": 65.18}, "spacing_A": {"r²SCAN+rVV10": 3.714, "rev-vdW-DF2": 3.608, "optB86b-vdW": 3.612, "LDA": 3.538}, "potential's_step_mV": {"r²SCAN+rVV10": 56.3, "rev-vdW-DF2": 86.9, "optB86b-vdW": 78.3, "LDA": 64.0, "HSE06-D3(BJ)": 44.6}, "upward_force_left_on_the_upper_layer_eV_per_A_per_cell": {"HSE06-D3(BJ)": -0.08}}}, "sliding_between_the_hollows": {"note": "In r²SCAN+rVV10, rev-vdW-DF2, optB86b-vdW and LDA only one hollow is a well, so there is no second state to switch to.", "change_in_the_step_from_the_first_to_the_second_mV": {"r²SCAN+rVV10": -22.0, "rev-vdW-DF2": -18.7, "optB86b-vdW": -20.7, "LDA": -22.4, "HSE06-D3(BJ)": -31.9}, "half_the_change_in_polarisation_pC_per_m": {"r²SCAN+rVV10": 0.097, "rev-vdW-DF2": 0.083, "optB86b-vdW": 0.092, "LDA": 0.099, "HSE06-D3(BJ)": 0.141}, "methods_agree_on_that_change's_sign": "yes", "methods_agree_on_the_lower_hollow": "yes"}, "r²SCAN+rVV10_along_the_long_diagonal": {"shift_from_the_eclipsed_stacking_A": [0.0, 0.92, 1.839, 2.299, 2.759, 3.219, 3.679, 4.599], "energy_meV_per_cell": [44.9, 28.27, 0.0, 9.04, 24.42, 33.82, 36.03, 37.9], "spacing_A": [3.714, 3.58, 3.384, 3.441, 3.548, 3.624, 3.642, 3.661], "potential's_step_mV": [56.3, 94.8, 142.0, 133.4, 122.4, 119.1, 120.0, 92.3]}, "second_code": {"method": "rev-vdW-DF2 in Quantum ESPRESSO, with PseudoDojo's norm-conserving potentials at 90 Ry, on VASP's structures", "bridge's_energy_over_the_first_hollow_meV_per_cell": {"VASP": 27.59, "Quantum ESPRESSO": 27.26}, "first_hollow's_step_mV": {"VASP": 185.8, "Quantum ESPRESSO": 181.6}}, "r²SCAN+rVV10_structure_in_the_first_hollow": {"cell_A": [[2.7591, -1.593, 0.0], [2.7591, 1.593, 0.0], [0.0, 0.0, 21.0]], "fractional_positions": {"S": "0.0000 0.0000 0.3460; 0.0000 0.0000 0.4947", "W": "0.3333 0.3333 0.4203", "P": "0.3333 0.3333 0.6557", "B": "0.6667 0.6667 0.6559"}}, "run_times": ["rev-vdW-DF2 single point in Quantum ESPRESSO, 3 runs (5 atoms): 91 to 117 s each on 16 vCPUs (Intel Xeon)."]}